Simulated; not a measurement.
{"formula": "MnRhGe", "space_group": "Pnma", "property": "electric field gradients and quadrupole couplings", "method": {"name": "r²SCAN", "program": "dft", "known_error": "In our tests on 74 crystals, none a known magnet or with a U, 83 quadrupole couplings lay typically 10% from the measured ones, but small ones can be far off, and in four salts with nearly degenerate d orbitals Fe's Mössbauer splittings were mostly 1.6 to 3 times too large."}, "notes": ["The gradients are for atoms at rest. Vzz is the tensor's principal value of largest size. A coupling is the size of eQVzz/h, for the isotope's tabulated quadrupole moment Q (Stone, IAEA, INDC(NDS)-0833, 2021).", "The gradients are those of the magnetic state, whose order, uneven filling of the orbitals or slight distortion can give a site a gradient or an asymmetry that the structure's symmetry forbids. Where it makes a site's atoms differ, the largest is given. An NQR line leaves out the hyperfine field of that order, which would split it.", "The remaining notes are on the crystal's structure and ground state.", "The crystal lies 23 meV per atom above another structure of this formula, a measured one (COD 1535989) in space group Ima2.", "r²SCAN can give a metal moments that are too large, or that the real one lacks, and can choose the wrong order.", "r²SCAN's large moments on Mn made several metals' volumes over 5% too large in our tests."], "caution": "Some of these results are doubtful; see the notes after them.", "structure": {"cell": {"a": 6.179, "b": 3.915, "c": 7.385}, "sites": [["Mn", "4c", 0.0306, 0.25, 0.186], ["Rh", "4c", 0.161, 0.25, 0.5636], ["Ge", "4c", 0.2669, 0.25, 0.8788]], "relaxed_in": "r²SCAN", "starting_structure": "a calculated one from the Alexandria database"}, "values": {"sites": {"Mn": {"Vzz_1e21_V_per_m2": -1.3, "asymmetry": 0.09, "Vzz_axis": "at 18° to its shortest bond (to Ge)", "isotope": "55Mn", "quadrupole_coupling_size_MHz": 10.4, "highest_NQR_line_MHz": 3.11}, "Rh": {"Vzz_1e21_V_per_m2": -2.31, "asymmetry": 0.32}, "Ge": {"Vzz_1e21_V_per_m2": 7.08, "asymmetry": 0.35, "isotope": "73Ge", "quadrupole_coupling_size_MHz": 33.6, "highest_NQR_line_MHz": 5.54}}}, "ground_state": {"method": "r²SCAN", "program": "dft", "energy_above_hull_meV_per_atom": 23, "magnetic_order": "ferromagnetic"}, "notes_on_the_results": {"notes": ["Among the atoms of Mn, Vzz lies along 2 different directions.", "By Löwdin's projections, Mn's d orbitals hold 5.54 electrons, and dxy + dx²−y² − (dxz + dyz)/2 − dz² is −0.02, with z along the axis of Vzz. These counts move charge from anions to cations, so they compare only between sites with like neighbours, and to about 0.03 electron. A positive imbalance makes Vzz more positive, but uneven p orbitals, which aren't counted, often outweigh it.", "At Rh and Ge, a coarser mesh of k-points may change the gradient by up to a quarter, or by 0.04 × 10²¹ V/m² where it is small.", "The remaining notes are on the crystal's structure and ground state.", "The crystal's relaxation moved far from the starting structure."]}, "run_times": {"this_property": ["r²SCAN single point with electric field gradients, 2 runs (12 atoms, spin-polarised): 57 s (480 k-points) and 92 s (1,092 k-points) on 16 vCPUs (Intel Xeon).", "r²SCAN single point (12 atoms, 480 k-points, spin-polarised): 58 s on 16 vCPUs (Intel Xeon).", "Together these used 55 vCPU-minutes."]}}